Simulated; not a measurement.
{"formula": "PbCuP2O7", "space_group": "P2_1/c", "property": "lattice thermal conductivity", "of": {"temperature_K": 600}, "method": {"name": "the phonons' Boltzmann equation with three-phonon, four-phonon and isotope scattering but none by spins, and wave-like tunnelling between branches, on forces from r²SCAN", "program": "The DFT code, phono3py 4.13 and FourPhonon 1.3, with our own scripts for the force constants", "known_error": "In our test of r²SCAN near 300 K on 7 crystals with such strongly damped phonons, it was typically a factor of 1.4 from the measured value, and mostly too low. None of those was a metal or a magnet, or held hydrogen."}, "notes": ["The crystal is taken as perfectly ordered, and any mixing of its elements on one kind of site, as in a solid solution, would usually lower the conductivity, and greatly if their masses differ widely.", "The conductivity is a mean over directions, for the perfect lattice as it is at 0 K, whether or not that survives to this temperature.", "The force constants were fitted to the forces in 70 randomly displaced supercells, with Born charges found by perturbation theory with PBEsol+U, on the crystal as relaxed in that, with a U of 7 eV on Cu.", "The forces are those of the antiferromagnetic state that was calculated, at 0 K. Heat that the spins carry is left out, and so is their scattering of phonons. That scattering would lower the lattice's part, above all where the spins are disordered. In our test at 300 K, MnF₂, MnO and MnTe, and NiO and Fe₂O₃ with a U, came out at 0.7 to 1.4 times their measured conductivities, but Cr₂O₃ at 3.4 times.", "The strongest bonds set the cubic forces' share, which says little of a loosely held atom.", "The carriers' medians are weighted by the heat that each mode carries, and that of the free path needn't be the product of the other two. These medians follow whichever modes still carry the heat, so more scattering can raise them.", "The carriers' speed along a direction is only its part that way, and the figures that name no direction are of the mean.", "Branches are counted from the lowest at each wavevector.", "The phonons' mesh has 105 wavevectors, and a listed mode's share of the heat is that of all its equivalent wavevectors together. The modes nearest Γ also stand for the longer waves that the mesh misses, so their shares, and those of the lowest frequencies, depend on the mesh. The four-phonon rates are sampled at random, so the lifetime and share of a mode that is scattered mostly that way can be far off.", "Tunnelling between branches is in the conductivity, and is left out of the shares of the heat and of the medians.", "The heat capacity and the diffusivity too are the vibrations' alone.", "Wavevectors q are in the reciprocal axes of the conventional cell.", "The vibrations are calculated without spin–orbit coupling, which can shift them with such heavy atoms.", "The remaining notes are on the crystal's structure and ground state.", "r²SCAN can choose the wrong magnetic order, or give one to a crystal that really has none."], "caution": "Some of these results are doubtful; see the notes after them.", "values": {"conductivity_W_per_m_K": 1.0, "conductivity_by_axis_W_per_m_K": {"a": 0.69, "b": 1.3, "c": 1.1}, "principal_conductivities_W_per_m_K": [0.59, 1.1, 1.3], "isotopically_pure_conductivity_W_per_m_K": 1.0, "conductivity_in_100_nm_grains_W_per_m_K": 0.96, "conductivity_by_axis_within_one_100_nm_grain_W_per_m_K": {"a": 0.66, "b": 1.3, "c": 1.0}, "frequency_below_which_heat_is_carried_in_100_nm_grains_cm-1": {"50%": 45, "90%": 354}, "percent_of_heat_by_the_lowest_three_branches_in_100_nm_grains": 50, "lattice_thermal_diffusivity_mm2_per_s": 0.35, "isochoric_heat_capacity_MJ_per_m3_K": 2.84, "heat_carriers": {"median_free_path_nm": 5.4, "median_speed_km_per_s": 1.8, "median_lifetime_ps": 3.1, "percent_of_heat_capacity_that_carries_half_the_heat": 0.48}, "heat_carriers_along_the_best_direction": {"median_speed_km_per_s": 1.3, "median_lifetime_ps": 1.9, "percent_of_heat_capacity_that_carries_half_the_heat": 0.68}, "heat_carriers_along_the_worst_direction": {"median_speed_km_per_s": 1.1, "median_lifetime_ps": 3.6, "percent_of_heat_capacity_that_carries_half_the_heat": 0.22}, "frequency_below_which_heat_is_carried_cm-1": {"50%": 40, "90%": 333}, "percent_of_heat_by_frequency_cm-1": {"0 to 100": 71, "100 to 200": 12, "200 to 300": 5, "300 to 400": 5, "400 to 500": 1, "500 to 600": 3, "over 600": 3}, "percent_of_heat_by_branch": {"1": 24, "2": 25, "3": 6, "4": 3, "5": 4, "6": 1, "7 to 132": 38}, "modes_that_carry_the_most_heat": [{"branch": 2, "at": "q = (0, 1/5, 0)", "equivalent_wavevectors": 2, "frequency_cm-1": 26, "speed_km_per_s": 2.9, "lifetime_ps": 9.5, "percent_of_heat": 4.8}, {"branch": 1, "at": "q = (0, 1/5, 0)", "equivalent_wavevectors": 2, "frequency_cm-1": 18, "speed_km_per_s": 2.1, "lifetime_ps": 16, "percent_of_heat": 4.2}, {"branch": 2, "at": "q = (0, 0, 1/3)", "equivalent_wavevectors": 2, "frequency_cm-1": 24, "speed_km_per_s": 2.5, "lifetime_ps": 9.4, "percent_of_heat": 4.1}, {"branch": 1, "at": "q = (0, 0, 1/3)", "equivalent_wavevectors": 2, "frequency_cm-1": 23, "speed_km_per_s": 2.6, "lifetime_ps": 8.9, "percent_of_heat": 4.0}, {"branch": 2, "at": "q = (1/7, 0, 0)", "equivalent_wavevectors": 2, "frequency_cm-1": 25, "speed_km_per_s": 2.6, "lifetime_ps": 8.8, "percent_of_heat": 3.8}, {"branch": 2, "at": "q = (0, 1/5, 1/3)", "equivalent_wavevectors": 4, "frequency_cm-1": 32, "speed_km_per_s": 2.2, "lifetime_ps": 6.2, "percent_of_heat": 3.4}, {"branch": 1, "at": "q = (0, 1/5, 1/3)", "equivalent_wavevectors": 4, "frequency_cm-1": 30, "speed_km_per_s": 2.3, "lifetime_ps": 5.7, "percent_of_heat": 3.3}, {"branch": 2, "at": "q = (1/7, 0, −1/3)", "equivalent_wavevectors": 2, "frequency_cm-1": 31, "speed_km_per_s": 2.4, "lifetime_ps": 6.7, "percent_of_heat": 2.8}], "heat_capacity_weighted_anharmonic_linewidth_percent_of_frequency": 6.3, "cubic_forces_at_classical_thermal_displacements_percent_of_harmonic": 20, "four_phonon_percent_of_heat_carrying_phonons_scattering": 19, "tunnelling_percent_of_conductivity": 59}, "structure": {"cell": {"a": 5.431, "b": 8.199, "c": 13.644, "beta": 112.89}, "sites": [["Pb", "4e", 0.0106, 0.1689, 0.2223], ["Cu", "4e", 0.3242, 0.6423, 0.6133], ["P", "4e", 0.3331, 0.1952, 0.0122], ["P", "4e", 0.4048, 0.0357, 0.6602], ["O", "4e", 0.1144, 0.1813, 0.9028], ["O", "4e", 0.1705, 0.0583, 0.6927], ["O", "4e", 0.2803, 0.0954, 0.0975], ["O", "4e", 0.328, 0.1159, 0.5456], ["O", "4e", 0.3412, 0.6213, 0.7632], ["O", "4e", 0.3825, 0.6633, 0.4814], ["O", "4e", 0.4748, 0.6413, 0.1507]], "relaxed_in": "r²SCAN", "starting_structure": "a calculated one from the Materials Project"}, "ground_state": {"method": "r²SCAN", "program": "dft", "energy_above_hull_meV_per_atom": 0, "magnetic_order": "antiferromagnetic"}, "notes_on_the_results": {"notes": ["The direction of the lowest principal value lies 4° from the normal to b and c.", "The conductivity would be 11% higher without four-phonon scattering, and unchanged in the relaxation-time approximation.", "Our own correction for the longest sound waves, which phono3py's mesh samples poorly, gives 8% of the conductivity.", "The grains' walls are taken to scatter every phonon. The conductivity in grains includes 0.60 W/(m K) of tunnelling, which was calculated again with the walls' scattering added to the modes' widths. The values by axis within one grain include tunnelling.", "Tunnelling isn't calculated again for the mean values without four-phonon scattering and with one isotope of each element, but is held at 0.60 W/(m K).", "By the fitted force constants, the lowest optical mode at Γ is 41 cm⁻¹, moving the atoms mostly along b, with 94% of its kinetic energy on Pb; and the lowest mode of the waves that double the cell, at q = (0, 0, 1/2), is 32 cm⁻¹, moving the atoms mostly along b, with 73% of its kinetic energy on Pb and 13% on O. Under 40 cm⁻¹ the fit can be off by tens of cm⁻¹, and can hide a weak instability. A mode can be low because its atoms are heavy, so these shares needn't show which atom is held most loosely.", "At 600 K its phonons are strongly damped. Heat then also shifts their frequencies, which is left out, and can change the value by a third or more.", "A separate calculation of its harmonic spectrum, by frozen waves, found no imaginary mode at its own wavevectors.", "The remaining notes are on the crystal's structure and ground state.", "Without a U, the gap in r²SCAN of a compound with moments on an open d shell can be several times too narrow."]}, "run_times": {"this_property": ["Drawing of randomly displaced supercells: 8 s on 4 vCPUs (AMD EPYC).", "r²SCAN single point, 74 runs (spin-polarised): from 57 s (220 atoms, 2 k-points) to 5.4 min (132 atoms, 2×2×2 k-mesh) on 16 vCPUs (Intel Xeon), summing to 2.7 h.", "PBEsol+U single point, 3 runs (44 atoms, spin-polarised): from 20 s (24 k-points) to 96 s (72 k-points) on 16 vCPUs (Intel Xeon), summing to 2.4 min.", "PBEsol+U search for the lowest filling of the orbitals (44 atoms, 6 k-points, spin-polarised, light settings): 64 s on 4 vCPUs (Intel Xeon).", "PBEsol+U relaxation (44 atoms, 24 k-points, spin-polarised, 7 steps): 57 s on 16 vCPUs (Intel Xeon).", "PBEsol+U single point with band energies, 3 runs (44 atoms, 72 k-points, spin-polarised): from 72 s (bands at 24 k-points) to 2.3 min (bands at 71 k-points) on 16 vCPUs (Intel Xeon), summing to 5.5 min.", "PBEsol+U DFPT permittivity and Born charges with their ground state (44 atoms, 30 k-points, further k-points of its own for the field's response, spin-polarised): 7.0 min on 16 vCPUs (Intel Xeon).", "phono3py and FourPhonon, phonon Boltzmann transport with three-phonon scattering and randomly sampled four-phonon processes, after a fit of force constants to given forces (44 atoms, 105 three-phonon q-points): 20 min on 16 vCPUs (AMD EPYC).", "Together these used 53 vCPU-hours."]}}